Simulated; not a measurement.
{"formula": "Ca3AsBr3", "space_group": "Pm-3m", "property": "relaxed structure and formation energy", "method": {"name": "r²SCAN+rVV10", "program": "dft", "known_error": "On compounds with a large volume per atom in our tests, it missed measured formation enthalpies by 0.06 eV per atom and volumes by 1.7% on average. Its competing phases and elements may have used any of our builds. Put on one zero, their energies agreed within 0.13 meV per atom in nine of ten, but about one magnetic run in fifty ended in another state."}, "notes": ["A learned potential took the relaxation's first steps, and DFT finished it. No distortion of lower symmetry was looked for, except any that an order of spins or orbitals brings, so the crystal may be unstable against one.", "The hull is built from a list of measured and predicted phases of these elements, in the same method. Most of those were relaxed by a learned potential and then loosely by DFT, which in a few left the potential's cell as it was.", "The formation energy is relative to fcc Ca, grey As and solid Br₂.", "The gap in r²SCAN+rVV10 is typically 20 to 30% too narrow, by our tests."], "values": {"formation_energy_eV_per_atom": -2.046, "energy_above_hull_meV_per_atom": 0, "cohesive_energy_eV_per_atom": 4.07, "band_gap_eV": 1.95, "gap_is_direct": true, "least_direct_gap_eV": 1.95, "density_g_per_cm3": 3.54, "volume_Å3_per_atom": 29.17, "magnetic_order": "none", "dimensions_of_bonding": 3, "is_polar": false, "nearest_neighbours_Å": {"Ca–As": 2.94, "Ca–Br": 2.94}, "neighbours": {"Ca": "2 As at 2.94 Å and 4 Br at 2.94 Å [CaAs₂Br₄ octahedron]", "As": "6 Ca at 2.94 Å", "Br": "4 Ca at 2.94 Å"}, "lowest_mixture_of_other_formulas": [{"formula": "Ca4AsBr5", "space_group": "C2/m", "share_of_atoms": 0.714, "formation_energy_eV_per_atom": -2.122, "structure_is_from": "Alexandria"}, {"formula": "Ca2AsBr", "space_group": "C2/c", "share_of_atoms": 0.286, "formation_energy_eV_per_atom": -1.813, "structure_is_by_analogy": true}], "energy_above_that_mixture_meV_per_atom": -13}, "structure": {"cell": {"a": 5.889}, "sites": [["Ca", "3c", 0, 0.5, 0.5], ["As", "1b", 0.5, 0.5, 0.5], ["Br", "3d", 0.5, 0, 0]], "relaxed_in": "r²SCAN+rVV10", "before_relaxation": {"source": "a calculated one from the Materials Project", "space_group": "Pm-3m", "cell": {"a": 5.932}, "sites": [["Ca", "3c", 0, 0.5, 0.5], ["As", "1b", 0.5, 0.5, 0.5], ["Br", "3d", 0.5, 0, 0]]}}, "notes_on_the_results": {"notes": ["Through its 2 As and 4 Br, Ca shares edges with 8 Ca, and corners with 6 Ca (Ca–As/Br–Ca 180°).", "Another structure of this formula, one built by analogy with a form of Ca₃PI₃, in space group I4_132, lies 3 meV per atom below the crystal, which counts as a tie, and has nearly the same volume.", "The relaxed crystal is itself among the listed phases, one from the Materials Project, and the Materials Project or the COD lists a sample in its space group.", "No moments survive from a start with parallel spins.", "The band gap is direct, at Γ."]}, "run_times": {"relaxation_and_ground_state": ["r²SCAN+rVV10 single point, 2 runs (7 atoms): 5 s (54 k-points, spin-polarised) and 8 s (256 k-points) on 4 vCPUs (AMD EPYC).", "r²SCAN+rVV10 relaxation (7 atoms, 54 k-points, 4 steps): 8 s on 4 vCPUs (AMD EPYC).", "r²SCAN+rVV10 single point with band energies, 2 runs (7 atoms, 54 k-points): 5 s (bands at 2 k-points) and 8 s (bands at 19 k-points) on 4 vCPUs (AMD EPYC).", "Together these used 2.3 vCPU-minutes."]}}